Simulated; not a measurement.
{"formula": "ZnInAsSe", "space_group": "R3m", "property": "band gap", "method": {"name": "HSE06, without phonons or spin–orbit coupling, but for the values that name the coupling", "program": "dft", "known_error": "In our tests on 150 semiconductors to which it gave 1 to 4 eV, HSE06 missed the measured gap by 0.3 eV on average, and was up to about 1 eV too narrow in ionic ones."}, "notes": ["The change that spin–orbit coupling makes to the gap is from HSE06 made self-consistent with it.", "In our tests on 16 gaps under 4 eV, HSE06 with the coupling was 0.2 eV narrower than measured on average, and it can be 1 eV narrower in an ionic crystal."], "values": {"band_gap_eV": 1.03, "gap_type": "direct", "valence_top_at": "Γ", "conduction_bottom_at": "Γ", "least_direct_gap_eV": 1.03, "band_gap_with_spin_orbit_eV": 0.89, "least_direct_gap_with_spin_orbit_eV": 0.89}, "structure": {"cell": {"a": 4.173, "c": 20.275}, "sites": [["Zn", "3a", 0, 0, 0], ["In", "3a", 0, 0, 0.4971], ["As", "3a", 0, 0, 0.1193], ["Se", "3a", 0, 0, 0.628]], "relaxed_in": "r²SCAN+rVV10", "starting_structure": "a calculated one from the Alexandria database"}, "ground_state": {"method": "r²SCAN+rVV10", "program": "dft", "energy_above_hull_meV_per_atom": 49, "band_gap_eV": 0.62, "magnetic_order": "none"}, "run_times": {"this_property": ["HSE06 single point with band energies (4 atoms, 196 k-points, bands at 1 k-point): 24 s on 16 vCPUs (AMD EPYC).", "r²SCAN+SOC single point with band energies (4 atoms, 108 k-points, with a search for the band edges): 18 s on 16 vCPUs (Intel Xeon).", "HSE06+SOC single point (4 atoms, 196 k-points): 75 s on 16 vCPUs (AMD EPYC).", "r²SCAN single point, 2 runs (4 atoms): 3 s (108 k-points) and 8 s (392 k-points) on 4 vCPUs.", "r²SCAN single point with band energies, 4 runs (4 atoms, 256 k-points): from 5 s (bands at 12 k-points) to 17 s (bands at 150 k-points) on 4 vCPUs, summing to 34 s.", "Together these used 34 vCPU-minutes."]}}